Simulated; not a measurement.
{"formula": "Y6C3S2", "space_group": "C2/m", "property": "magnetic moments under pressure", "method": {"name": "r²SCAN, from cells of slightly less and more volume with the shape and atoms relaxed, at 0 K", "program": "dft", "known_error": "In our tests of r²SCAN on three strongly magnetic metals, the net moment's fall with pressure was within 12% of the measured one in two of them, but three times too small in YFe₂, and in 29 crystals whose d ln m/d ln V was 1 or more, another meta-GGA found no magnetic order in half, and typically differed by a factor of two in the rest."}, "caution": "The crystal's structure or ground state is in some doubt; see the notes after the results.", "values": {"log_moment_slope_with_log_volume": 0.08, "hydrostatic_bulk_modulus_GPa": 91.5}, "structure": {"cell": {"a": 6.389, "b": 11.059, "c": 6.7, "beta": 108.68}, "sites": [["Y", "4i", 0.2584, 0, 0.7946], ["Y", "8j", 0.2338, 0.1697, 0.2103], ["C", "2a", 0, 0, 0], ["C", "4g", 0, 0.3317, 0], ["S", "4h", 0, 0.1659, 0.5]], "relaxed_in": "r²SCAN", "starting_structure": "a calculated one from the Alexandria database"}, "ground_state": {"method": "r²SCAN", "program": "dft", "energy_above_hull_meV_per_atom": 0, "magnetic_order": "ferromagnetic", "kind_of_order_is_decided_in_this_method": false}, "notes_on_the_results": {"notes": ["With 2% less and more volume (steps of 0.02 in ln V), and the shape and atoms relaxed, in the same magnetic order, the pressure changes by +1.91 and −1.76 GPa, which is a bulk modulus of 91.5 GPa. Each 1% of volume changes a by 0.31%, b by 0.30% and c by 0.38%, and the angles too.", "The integral of the spin density's size, which is 0.07 μB per atom, changes by −0.09% when squeezed and by +0.21% when stretched, so d ln m/d ln V is 0.08. The net moment changes by 0.000 and +0.001 μB per formula unit.", "The remaining notes are on the crystal's structure and ground state.", "The magnetic order is undecided, since no order with opposed spins was tried. DFT often gives a metal weak moments that the real one lacks, so this one's may not be real."]}, "run_times": {"this_property": ["r²SCAN relaxation in a fixed cell, 7 runs (11 atoms, 448 k-points, spin-polarised): from 25 s (1 step) to 49 s (4 steps) on 16 vCPUs (AMD EPYC), summing to 4.7 min."]}}